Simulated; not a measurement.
{"formula": "Cs4Ni3F10", "space_group": "Cmce", "property": "lattice thermal conductivity", "of": {"temperature_K": 300}, "method": {"name": "the phonons' Boltzmann equation with three-phonon, four-phonon and isotope scattering but none by spins, and wave-like tunnelling between branches, on forces from r²SCAN+U", "program": "The DFT code, phono3py 4.13 and FourPhonon 1.3, with our own scripts for the force constants", "known_error": "In our test of r²SCAN near 300 K on 7 crystals with such strongly damped phonons, it was typically a factor of 1.4 from the measured value, and mostly too low. None of those was a metal or a magnet, or held hydrogen."}, "notes": ["The conductivity is a mean over directions, for the perfect lattice as it is at 0 K, whether or not that survives to this temperature.", "The force constants were fitted to the forces in 44 randomly displaced supercells, with Born charges found by perturbation theory with PBEsol+U, on the crystal as relaxed in that, with a U of 6.2 eV on Ni.", "The forces are those of the antiferromagnetic state that was calculated, at 0 K. Heat that the spins carry is left out, and so is their scattering of phonons. That scattering would lower the lattice's part, above all where the spins are disordered. In our test at 300 K, MnF₂, MnO and MnTe, and NiO and Fe₂O₃ with a U, came out at 0.7 to 1.4 times their measured conductivities, but Cr₂O₃ at 3.4 times.", "The strongest bonds set the cubic forces' share, which says little of a loosely held atom.", "The carriers' medians are weighted by the heat that each mode carries, and that of the free path needn't be the product of the other two. These medians follow whichever modes still carry the heat, so more scattering can raise them.", "Branches are counted from the lowest at each wavevector.", "The phonons' mesh has 162 wavevectors, and a listed mode's share of the heat is that of all its equivalent wavevectors together. The modes nearest Γ also stand for the longer waves that the mesh misses, so their shares, and those of the lowest frequencies, depend on the mesh.", "Tunnelling between branches is in the conductivity, and is left out of the shares of the heat and of the medians.", "An element's sites are numbered in the order in which the structure lists them.", "The heat capacity and the diffusivity too are the vibrations' alone.", "Wavevectors q are in the reciprocal axes of the conventional cell.", "The remaining notes are on the crystal's structure and ground state.", "In our tests on five chlorides and bromides, the gap in r²SCAN with a U was up to 1.5 eV too narrow. We have tested no fluoride, whose gap may be several eV too narrow.", "r²SCAN+U can choose the wrong magnetic order, or give one to a crystal that really has none."], "caution": "Some of these results are doubtful; see the notes after them.", "structure": {"cell": {"a": 6.146, "b": 14.472, "c": 13.717}, "sites": [["Cs", "8f", 0, 0.0467, 0.3609], ["Cs", "8f", 0, 0.2457, 0.1123], ["Ni", "4a", 0, 0, 0], ["Ni", "8f", 0, 0.1172, 0.8461], ["F", "8e", 0.25, 0.3883, 0.25], ["F", "8f", 0, 0.0264, 0.1437], ["F", "8f", 0, 0.2489, 0.3507], ["F", "16g", 0.2135, 0.0987, 0.9612]], "relaxed_in": "r²SCAN+U (U = 2.4 eV on Ni)", "starting_structure": "a measured one from the Crystallography Open Database"}, "values": {"conductivity_W_per_m_K": 0.99, "conductivity_by_axis_W_per_m_K": {"a": 1.2, "b": 0.7, "c": 1.1}, "isotopically_pure_conductivity_W_per_m_K": 0.99, "conductivity_in_100_nm_grains_W_per_m_K": 0.87, "conductivity_by_axis_within_one_100_nm_grain_W_per_m_K": {"a": 1.0, "b": 0.59, "c": 0.99}, "frequency_below_which_heat_is_carried_in_100_nm_grains_cm-1": {"50%": 37, "90%": 209}, "percent_of_heat_by_the_lowest_three_branches_in_100_nm_grains": 50, "lattice_thermal_diffusivity_mm2_per_s": 0.48, "isochoric_heat_capacity_MJ_per_m3_K": 2.08, "heat_carriers": {"median_free_path_nm": 13, "median_speed_km_per_s": 1.7, "median_lifetime_ps": 6.8, "percent_of_heat_capacity_that_carries_half_the_heat": 0.7}, "frequency_below_which_heat_is_carried_cm-1": {"50%": 34, "90%": 179}, "percent_of_heat_by_frequency_cm-1": {"0 to 50": 69, "50 to 100": 15, "100 to 150": 4, "150 to 200": 3, "200 to 250": 4, "250 to 300": 3, "over 300": 3}, "percent_of_heat_by_branch": {"1": 17, "2": 24, "3": 16, "4": 5, "5": 6, "6": 1, "7 to 102": 30}, "modes_that_carry_the_most_heat": [{"branch": 3, "at": "q = (1/9, 0, 0)", "equivalent_wavevectors": 2, "frequency_cm-1": 22, "speed_km_per_s": 3.6, "lifetime_ps": 30, "percent_of_heat": 6.4}, {"branch": 3, "at": "q = (1/9, 1/3, 0)", "equivalent_wavevectors": 4, "frequency_cm-1": 34, "speed_km_per_s": 3.2, "lifetime_ps": 8.6, "percent_of_heat": 3.3}, {"branch": 3, "at": "q = (0, 1/3, 0)", "equivalent_wavevectors": 2, "frequency_cm-1": 27, "speed_km_per_s": 3.4, "lifetime_ps": 12, "percent_of_heat": 3.2}, {"branch": 2, "at": "q = (1/9, 0, 0)", "equivalent_wavevectors": 2, "frequency_cm-1": 13, "speed_km_per_s": 2.0, "lifetime_ps": 41, "percent_of_heat": 2.8}, {"branch": 1, "at": "q = (1/9, 0, 0)", "equivalent_wavevectors": 2, "frequency_cm-1": 10, "speed_km_per_s": 1.8, "lifetime_ps": 49, "percent_of_heat": 2.5}, {"branch": 2, "at": "q = (0, 1/3, 0)", "equivalent_wavevectors": 2, "frequency_cm-1": 13, "speed_km_per_s": 1.7, "lifetime_ps": 38, "percent_of_heat": 2.5}, {"branch": 2, "at": "q = (1/9, 1/3, 0)", "equivalent_wavevectors": 4, "frequency_cm-1": 19, "speed_km_per_s": 1.9, "lifetime_ps": 17, "percent_of_heat": 2.4}, {"branch": 2, "at": "q = (0, 0, 1/3)", "equivalent_wavevectors": 2, "frequency_cm-1": 17, "speed_km_per_s": 2.0, "lifetime_ps": 21, "percent_of_heat": 2.3}], "heat_capacity_weighted_anharmonic_linewidth_percent_of_frequency": 4.6, "cubic_forces_at_classical_thermal_displacements_percent_of_harmonic": 27, "four_phonon_percent_of_heat_carrying_phonons_scattering": 14, "tunnelling_percent_of_conductivity": 29}, "ground_state": {"method": "r²SCAN+U", "program": "dft", "energy_above_hull_meV_per_atom": 0, "magnetic_order": "antiferromagnetic"}, "notes_on_the_results": {"notes": ["The conductivity would be 13% higher without four-phonon scattering, and unchanged in the relaxation-time approximation.", "Our own correction for the longest sound waves, which phono3py's mesh samples poorly, gives 11% of the conductivity.", "The grains' walls are taken to scatter every phonon. The conductivity in grains includes 0.29 W/(m K) of tunnelling, which was calculated again with the walls' scattering added to the modes' widths. The values by axis within one grain include tunnelling.", "Tunnelling isn't calculated again for the mean values without four-phonon scattering and with one isotope of each element, but is held at 0.29 W/(m K).", "By the fitted force constants, the lowest optical mode at Γ is 36 cm⁻¹, moving the atoms mostly along b, with 70% of its kinetic energy on Cs (35% on Cs1 and 35% on Cs2), 17% on F and 14% on Ni; and the lowest mode of the waves that double the cell, at q = (0, 0, 1/2), is 20 cm⁻¹, moving the atoms mostly along b, with 62% of its kinetic energy on Cs (33% on Cs2 and 28% on Cs1), 21% on F and 18% on Ni (12% on Ni2). Under 40 cm⁻¹ the fit can be off by tens of cm⁻¹, and can hide a weak instability. A mode can be low because its atoms are heavy, so these shares needn't show which atom is held most loosely.", "At 300 K its phonons are strongly damped. Heat then also shifts their frequencies, which is left out, and can change the value by a third or more.", "A separate calculation of its harmonic spectrum, by frozen waves, found no imaginary mode at its own wavevectors."]}, "run_times": {"this_property": ["Drawing of randomly displaced supercells: 2 s on 4 vCPUs (AMD EPYC).", "r²SCAN+U single point, 48 runs (spin-polarised): from 18 s (102 atoms, 2 k-points) to 5.0 min (170 atoms, 4 k-points) on 16 vCPUs, summing to 63 min.", "PBEsol+U single point (34 atoms, 16 k-points, spin-polarised): 34 s on 4 vCPUs (Intel Xeon).", "PBEsol+U single point (34 atoms, 80 k-points, spin-polarised): 41 s on 16 vCPUs (Intel Xeon).", "PBEsol+U relaxation (34 atoms, 16 k-points, spin-polarised, 5 steps): 41 s on 16 vCPUs (Intel Xeon).", "PBEsol+U single point with band energies, 3 runs (34 atoms, 80 k-points, spin-polarised): from 52 s (bands at 21 k-points) to 3.6 min (bands at 105 k-points) on 16 vCPUs (Intel Xeon), summing to 6.7 min.", "PBEsol+U DFPT permittivity and Born charges with their ground state (34 atoms, 16 k-points, further k-points of its own for the field's response, spin-polarised): 2.5 min on 16 vCPUs (Intel Xeon).", "phono3py and FourPhonon, phonon Boltzmann transport with three-phonon scattering and randomly sampled four-phonon processes, after a fit of force constants to given forces (34 atoms, 162 three-phonon q-points): 7.8 min on 16 vCPUs (AMD EPYC).", "Together these used 22 vCPU-hours."]}}